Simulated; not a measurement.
{"formula": "TlPbI2Cl", "space_group": "Cmcm", "property": "effective masses", "method": {"name": "r²SCAN+rVV10 without spin–orbit coupling or phonons, as the bare bands' conductivity masses, averaged over each edge's carriers at 300 K", "program": "The DFT code and BoltzTraP2 26.3.1", "known_error": "Without spin–orbit coupling, masses in compounds of Tl, Pb, Bi, Po or At can be far off, and in our tests on two lead chalcogenides were about four times the measured ones or more."}, "notes": ["A carrier's mass is the harmonic mean over directions.", "The distance to the next band is the least at one k-point, among the states within 0.1 eV of the edge.", "Spin–orbit coupling on its heavy atoms can change the masses markedly.", "Coordinates of k are in the reciprocal axes of the conventional cell.", "The remaining notes are on the crystal's structure and ground state.", "Without spin–orbit coupling, the gap in r²SCAN+rVV10 of a halide of Tl or Pb is typically about 10% too narrow.", "With spin–orbit coupling a gap in r²SCAN+rVV10 is usually too narrow, so it needn't be nearer the real one than the gap without."], "values": {"electron_mass_mₑ": 0.46, "electron_masses_by_direction_mₑ": {"along c": 0.39, "along b": 0.49, "along a": 0.51}, "electron_density_of_states_mass_mₑ": 0.76, "effective_density_of_conduction_states_at_300_K_per_cm3": 1.7e+19, "conduction_bottom_at": "zone-boundary point k = (0.5, 0.5, 0)", "distance_to_the_next_conduction_band_eV": 0.02, "hole_mass_mₑ": 0.75, "hole_masses_by_direction_mₑ": {"along a": 0.66, "along b": 0.67, "along c": 1.0}, "hole_density_of_states_mass_mₑ": 0.89, "effective_density_of_valence_states_at_300_K_per_cm3": 2.1e+19, "valence_top_at": "zone-boundary point k = (0, 1, 0)", "distance_to_the_next_valence_band_eV": 0.09}, "structure": {"cell": {"a": 4.591, "b": 14.949, "c": 10.789}, "sites": [["Tl", "4c", 0, 0.2779, 0.25], ["Pb", "4a", 0, 0, 0], ["I", "8f", 0, 0.3561, 0.5609], ["Cl", "4c", 0, 0.9268, 0.25]], "relaxed_in": "r²SCAN+rVV10", "starting_structure": "a calculated one from the Alexandria database"}, "ground_state": {"method": "r²SCAN+rVV10", "program": "dft", "energy_above_hull_meV_per_atom": 16, "magnetic_order": "none"}, "run_times": {"this_property": ["r²SCAN+rVV10 single point with band energies, 6 runs (10 atoms, 45 k-points): from 9 s (bands at 34 k-points) to 29 s (bands at 320 k-points) on 16 vCPUs (Intel Xeon), summing to 2.1 min.", "BoltzTraP2, band interpolation and Boltzmann transport (10 atoms, 6 bands, 714 irreducible k-points): 12 s on 4 vCPUs (Intel Xeon).", "Together these used 35 vCPU-minutes."]}}